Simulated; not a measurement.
{"formula": "Sc2HfN2", "space_group": "R-3m", "property": "orbital make-up of the electronic states", "method": {"name": "r²SCAN, with Löwdin's projections of the states", "program": "our DFT code", "known_error": "In our tests on 61 crystals, our DFT code and VASP agreed within 0.05 eV on a centre and 1 point on a share nine times in ten, but another choice of orbitals often changes a share by 10 to 60% of itself, and typically moves a centre by 0.1 eV, or by 0.3 for an early metal's d and 0.7 for a metal's p."}, "notes": ["Our DFT code projects the states on free atoms' orbitals, made orthogonal by Löwdin's method, and our own script averages over energy, so counts and shares are approximate.", "A shell's centre is the mean energy of the middle 80% of its filled states, over all its element's atoms, and its marks are the means around their 10% and 90% points. Its count includes its share of the bonds, so a formally empty shell has one too.", "What a shell has below the lowest energy that is counted, as in the 2s bands of N, O and F, is left out, so its count can be short.", "Energies are from the Fermi level, and states are counted down to −12 eV. A shell may have gaps between its marks, so its centre is a mean and needn't be a level. Weight in a distant band can pull a mark far out, and the centre too.", "Densities of states are of both spins, and are converged to about 5%, except beside narrow peaks and in dips. Those at the Fermi level are averaged over about 0.1 eV, so beside a steep edge they take in its tail.", "The rest of the states lies in shells that aren't named, such as most elements' outer s, or in no orbital, as between the atoms. Most metals' empty p shells aren't projected on, so their neighbours' counts and shares take in part of that weight.", "The d shell of Sc is wide enough to take in part of the neighbours' states, so its weight in the filled states and at the Fermi level can be too high.", "These states are calculated without spin–orbit coupling, which would split Hf 5d."], "caution": "The crystal's structure or ground state is in some doubt; see the notes after the results.", "values": {"filled_shells": {"Sc 3d": {"electrons_per_atom": 1.7, "centre_eV": -2.52, "lower_mark_eV": -5.8, "upper_mark_eV": -0.5}, "Hf 5d": {"electrons_per_atom": 2.4, "centre_eV": -4.45, "lower_mark_eV": -6.8, "upper_mark_eV": -0.8}, "N 2p": {"electrons_per_atom": 4.2, "centre_eV": -5.21, "lower_mark_eV": -6.7, "upper_mark_eV": -4.0}}, "states_at_the_fermi_level_per_eV_per_atom": 0.37, "mean_states_per_eV_per_atom_in_ranges_from_the_fermi_level": {"−1.5 to 0 eV": 0.32, "−0.3 to 0 eV": 0.15, "0 to 0.3 eV": 0.85, "0 to 1.5 eV": 0.56}, "shares_at_the_fermi_level_percent": {"Sc 3d": 68, "Hf 5d": 15, "N 2p": 8, "the rest": 9}, "states_at_the_fermi_level_per_eV_per_atom_of_its_element": {"Sc 3d": 0.63, "Hf 5d": 0.28, "N 2p": 0.077}}, "structure": {"cell": {"a": 3.211, "c": 23.782}, "sites": [["Sc", "6c", 0, 0, 0.2274], ["Hf", "3a", 0, 0, 0], ["N", "6c", 0, 0, 0.3877]], "relaxed_in": "r²SCAN", "starting_structure": "a calculated one from the Alexandria database"}, "ground_state": {"method": "r²SCAN", "program": "our DFT code", "energy_above_hull_meV_per_atom": 81, "magnetic_order": "antiferromagnetic"}, "notes_on_the_results": {"notes": ["Within 1.5 eV of the Fermi level the density of states, per eV and atom and averaged over about 0.1 eV, is highest (0.97) at +0.25 eV. It stays above half of that from +0.03 to +0.38 eV. Within 1.5 eV of the Fermi level it is lowest (0.10) at −0.20 eV.", "The remaining notes are on the crystal's structure and ground state.", "Only some starts reach its moments, and DFT often gives such a metal moments that the real one lacks, so this one's may not be real."]}, "run_times": {"this_property": ["Our DFT code, r²SCAN single point with density of states (5 atoms, 13×13×13 k-mesh, 24×24×24 k-mesh for the density of states, spin-polarised): 91 s on 16 vCPUs (AMD EPYC)."]}}